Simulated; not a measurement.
{"property": "capture of carriers at a defect's level", "host": "wurtzite ZnO", "formula": "ZnO", "space_group": "P6_3mc", "defect": "P on a site of O", "symbol": "P_O", "level": "(0/-1)", "series": ["Capture at the levels of P_O in wurtzite ZnO", "Capture at the (0/-1) level of P_O in wurtzite ZnO, alone and with a neighbouring defect", "Capture at the (0/-1) level of defects on a site of O in wurtzite ZnO", "Capture at the (0/-1) level of P on an anion's site, in several hosts"], "method": "Every value is calculated by DFT, and not measured, in our plane-wave PAW DFT code. Each is under its method's name: the screened hybrid HSE06; DD-r²SCAN, which is r²SCAN with a share of 1/ε∞ = 0.229 of unscreened exact exchange; the middle-range hybrid HISS; or plain r²SCAN, whose gap is too narrow. The cell has 140 sites, on r²SCAN's lattice, with one mean-value k-point and smooth cutoffs centred on 510 eV (HSE06 and HISS) and 540 eV (DD-r²SCAN and r²SCAN). Each charge's start came from a search of many sites, shapes and spins in r²SCAN and HSE06. HSE06 relaxed those starts. To find two states that a downhill path joins, one charge's structure is then given the other charge and relaxed. Each method relaxed both states at those spins, and followed each along the line through the minima, with closed shells kept unpolarised. Lower electronic states were searched for at both minima's structures, and not at the other points. The points take a looser SCF tolerance than the default, which moved a test's energy by under 0.2 meV. Where the carrier leaves its orbital on the defect, the difference of the two curves is extended as a straight line. Levels have Kumagai and Oba's correction (Phys. Rev. B 89, 195205), and count from that method's own band edges. The ions beyond the cell are added, as a second vibration that a point charge displaces, to the relaxation energies, Huang–Rhys factors, light, barriers and cross-sections. Cross-sections follow Alkauskas, Yan and Van de Walle (Phys. Rev. B 90, 075202), on each method's anharmonic curves. All take HSE06's electron–phonon coupling with the bands within 26 meV of the edge, uncorrected for the cell's charge, and a point charge's Sommerfeld factor at HSE06's harmonic mean mass. That analysis is by our own code. There is no spin–orbit coupling, dispersion term, vibrational entropy or narrowing of the gap by vibrations.", "lab_check": {"result": "This kind missed most of the marks that were set before it was compared with measurements. Only its levels passed. The figures are HSE06's, mostly for Si, Ge and GaN, and no gate oxide or silicon nitride was checked.", "levels": "Passed in HSE06 and DD-r²SCAN, and missed in the other two. 55 of 57 were found, and missed by 0.13 eV on average (10% of the gap), and by up to 0.67. DD-r²SCAN's missed by 0.13, HISS's by 0.18 and r²SCAN's by 0.28. Differences within a host missed by 0.14 eV, which is 90% of their mean size, though those over 0.2 eV had the right sign in 93% of pairs. The only three in oxides (Ga₂O₃ and ZnO) were all about 0.4 eV too shallow (34 to 71% of their depth). HSE06's gaps of GaN and AlN are 8% too narrow, and the other hybrids' 5 to 16% too wide. Oxides' gaps may be further off.", "relaxation_energies": "Missed. 20 were too large by 0.17 eV on average (53% of the measured mean), as an offset and not a factor, and the other hybrids' were larger still. In GaN about 0.07 eV of that comes from how the measured ones are defined. Changes within a host were good to 28%, and those over 0.1 eV had the right sign in 96% of pairs. Ten phonon energies were 37% too low, largely as they leave out the ions beyond the cell.", "light": "Missed. All 16 energies were too low, by 0.45 eV on average (17%; DD-r²SCAN's missed by 12% and HISS's by 11%) and by up to 1.3 in ZnO, though changes over 0.2 eV within a host all had the right sign. Ten widths in GaN were within 11% on average, but their order was unreliable.", "cross_sections": "Missed badly. 30 of 44 got a value. The 16 that release under three times their relaxation energy were off by a median factor of 10, and by up to 10⁵. The other 14 were off by a median factor of about 6,000, and by up to 10¹⁰ or more, nearly all too low, as were all 7 at attractive centres.", "barriers": "Missed. The cross-sections' own had a value for only 11, which missed by 0.02 eV on average, or as much as their size. Of the 16 classical barriers on the curves, 8 were under 0.1 eV, and the rest were 0.12 to 2.3 eV. So a high barrier or a small cross-section here doesn't show that the real capture is slow."}, "known_error": "A random sample, of 69 levels of 25 defects, was repeated in HSE06 in a cell about twice as large, at one k-point. In gaps over 2 eV the levels moved by 0.3% of the gap on average, the relaxation energies by 1.5% of their mean and the barriers by 5% of theirs. In narrower gaps those were 1.3%, 7% and 27%, the last mostly in a few cases. Cross-sections typically moved under twofold, but at worst by over 10⁵ (in Ge). By the later, fuller set of those repeats, about one in nine distances between the minima, and one in seven Huang–Rhys factors, moved by 10% or more. Searching 26 crossings in all coordinates changed their barriers by about 20% of their mean, and lowered 5 by over 0.1 eV. In a small cell, VASP's HSE06 repeated 172 sums of the two relaxation energies to 0.3% of their mean in the wider gaps, and to 0.5% in the narrower. In one more it ended in another electronic state, and was 55% higher. A barrier that rests on an extended curve is rough. Searching 47 defects again, with three times the random moves, found a state that was over 0.1 eV lower at 5 of their 154 stable charges (3%), all in oxides.", "definitions": "Q is the mass-weighted distance along the straight line from the higher charge's minimum (x = 0) to the lower's (x = 1). A charge's relaxation energy is its energy at the other's structure above its own minimum. Its phonon energy is from the cell's curvature along Q about that minimum, and its Huang–Rhys factor counts the phonons in its relaxation. A barrier on the curves is the least classical energy at which the two states meet, with the carrier at its band's edge. Tunnelling or a crossing off the line can make a real activation energy far lower, and a repulsive centre's field adds to it. Marcus's is (released − λ)²/4λ, for the mean relaxation energy λ, where the two are within twofold. A capture is inverted if it releases more than the final charge's relaxation energy. Light's energies are vertical ones, between the level and that band's edge. They're given where they lie in the gap and both charges keep the carrier on the defect, and don't show that it glows. A width is at half height, for a Gaussian. It takes one vibration along the line for all those in the cell, and so is narrower than they would give wherever soft and stiff ones both take part. A cross-section is for direct capture by many phonons alone, into one final structure, and is the coefficient over √(3kT/m), with the density-of-states mass. It leaves out capture through excited or hydrogen-like states, other vibrations, Auger capture and light, so a real one can be far larger. The carrier is taken to be in its band, though many oxides trap holes by themselves. A host's atom between the sites, with an empty site beside it, has sometimes just swung aside by about 1 Å, with its bonds whole. A small v is a vacancy.", "notes_with_values_in_HSE06_unless_they_name_another_method": ["Some of these results are doubtful; see the notes after them."], "band_gap_eV": {"HSE06": 2.54, "DD-r²SCAN": 3.35, "HISS": 3.46, "r²SCAN": 1.26}, "level_above_valence_band_eV": {"HSE06": 1.79, "DD-r²SCAN": 2.25, "HISS": 2.32, "r²SCAN": 0.99}, "distance_between_the_minima_u½Å": {"HSE06": 2.56, "DD-r²SCAN": 2.54, "HISS": 2.31, "r²SCAN": 2.36}, "longest_move_of_an_atom_Å": {"HSE06": 0.13, "DD-r²SCAN": 0.13, "HISS": 0.16, "r²SCAN": 0.11}, "part_of_each_relaxation_energy_from_ions_beyond_the_cell_eV": 0.21, "states": [{"charge": 0, "net_spin_μB": 1, "structure_in_HSE06": "One P lies on a 4-fold site of O, with 4 Zn at 2.26 to 2.29 Å.", "relaxation_energy_eV": {"HSE06": 0.62, "DD-r²SCAN": 0.65, "HISS": 0.71, "r²SCAN": 0.5}, "phonon_energy_meV": {"HSE06": 23, "DD-r²SCAN": 24, "HISS": 28, "r²SCAN": 21}, "Huang_Rhys_factor": {"HSE06": 21.0, "DD-r²SCAN": 21.0, "HISS": 21.0, "r²SCAN": 17.0}}, {"charge": -1, "net_spin_μB": 0, "structure_in_HSE06": "One P lies on a 4-fold site of O, with 4 Zn at 2.21 to 2.22 Å.", "relaxation_energy_eV": {"HSE06": 0.64, "DD-r²SCAN": 0.67, "HISS": 0.78, "r²SCAN": 0.52}, "phonon_energy_meV": {"HSE06": 24, "DD-r²SCAN": 25, "HISS": 31, "r²SCAN": 22}, "Huang_Rhys_factor": {"HSE06": 21.0, "DD-r²SCAN": 22.0, "HISS": 21.0, "r²SCAN": 17.0}}], "electron_capture": {"reaction": "P_O(0) + e⁻ → P_O(-1)", "centre": "neutral", "energy_released_eV": {"HSE06": 0.75, "DD-r²SCAN": 1.1, "HISS": 1.14, "r²SCAN": 0.27}, "barrier_on_the_curves_eV": {"HSE06": 0.01, "DD-r²SCAN": 0.07, "HISS": 0.04, "r²SCAN": 0.03}, "Marcus's_barrier_eV": {"HSE06": 0.01, "DD-r²SCAN": 0.07, "HISS": 0.05, "r²SCAN": 0.03}, "emitted_light_eV": {"HSE06": 0.12, "DD-r²SCAN": 0.43, "HISS": 0.36}, "absorbed_light_that_frees_the_carrier_eV": {"HSE06": 1.37, "DD-r²SCAN": 1.75, "HISS": 1.84, "r²SCAN": 0.77}, "doubts_on_the_cross_section": "The coupling along the line is very weak, as it is where symmetry forbids it, so other vibrations, or a band just past the edge, may carry the capture. The coupling is that of one of several orbitals of nearly the same energy, so the carrier's own may differ.", "direct_multiphonon_cross_section_at_300_K_cm²": {"HSE06": 4.6e-18, "DD-r²SCAN": 9e-19, "HISS": 1.4e-18, "r²SCAN": 1.1e-18}, "its_range_among_the_hybrids_in_decades": 0.7, "in_HSE06": {"coupling_eV_per_u½Å": 0.0007, "coupling_taken_at": "P_O(-1)", "Sommerfeld_factor_at_300_K": 1.0, "coefficient_at_300_K_cm³_per_s": 1.1e-10, "cross_section_cm²": {"150 K": 6.8e-18, "450 K": 3.5e-18}, "its_activation_energy_near_300_K_eV": -0.02}}, "hole_capture": {"reaction": "P_O(-1) + h⁺ → P_O(0)", "centre": "attractive", "energy_released_eV": {"HSE06": 1.79, "DD-r²SCAN": 2.25, "HISS": 2.32, "r²SCAN": 0.99}, "barrier_rests_on_an_extended_curve_in": "HSE06, DD-r²SCAN, HISS and r²SCAN", "Marcus's_barrier_eV": {"HSE06": 0.54, "DD-r²SCAN": 0.95, "HISS": 0.84, "r²SCAN": 0.11}, "emitted_light_eV": {"HSE06": 1.17, "DD-r²SCAN": 1.6, "HISS": 1.62, "r²SCAN": 0.49}, "its_width_at_0_K_eV": {"HSE06": 0.36, "DD-r²SCAN": 0.37, "r²SCAN": 0.33}, "absorbed_light_that_frees_the_carrier_eV": {"HSE06": 2.43, "DD-r²SCAN": 2.92, "HISS": 3.1}, "doubts_on_the_cross_section": "An attractive centre often captures much faster through its hydrogen-like states.", "direct_multiphonon_cross_section_at_300_K_cm²": {"HSE06": 1.2e-19, "DD-r²SCAN": 1.9e-23, "HISS": 6.6e-23, "r²SCAN": 2.7e-15}, "its_range_among_the_hybrids_in_decades": 3.8, "in_HSE06": {"coupling_eV_per_u½Å": 0.013, "coupling_taken_at": "P_O(0)", "Sommerfeld_factor_at_300_K": 15.0, "coefficient_at_300_K_cm³_per_s": 1.1e-12, "cross_section_cm²": {"150 K": 1.6e-20, "450 K": 9.4e-19}, "its_activation_energy_near_300_K_eV": 0.12}}, "agreement_between_methods": {"the_level_lies": {"in the gap's upper half": "HSE06, DD-r²SCAN, HISS and r²SCAN"}, "the_lower_barrier_on_the_curves_is": {"the electron's": "HSE06, DD-r²SCAN, HISS and r²SCAN"}, "the_electron's_capture_is": {"inverted": "HSE06, DD-r²SCAN and HISS", "not inverted": "r²SCAN"}, "the_hole's_capture_is": {"inverted": "HSE06, DD-r²SCAN, HISS and r²SCAN"}, "range_of_λ_among_the_hybrids_as_percent_of_its_mean": 17}, "atoms_in_HSE06": {"orbital_that_takes_the_carrier": "By Löwdin's projections at x = 0.5 and one k-point, which can make like atoms differ, it has 61% on P1 (mostly p), and 2% on the half of the atoms that is furthest from the defect.", "bonds_and_near_distances_that_change_most_Å_from_0_to_-1": ["Zn4–P1 2.286 → 2.223", "Zn3–P1 2.272 → 2.213", "Zn3–O3 1.941 → 1.994", "Zn2–P1 2.260 → 2.213", "Zn2–O2 1.949 → 1.995", "Zn1–P1 2.259 → 2.213"], "columns": "atom | place at x = 0, in Å from the defect's middle | move to x = 1, in Å | moments at x = 0 and 1, in μB | Bader charges likewise", "nearest_atoms": ["Zn1 | 1.81 1.07 0.83 | -0.02 -0.02 -0.08 | 0.05 0.00 | 1.14 1.09", "Zn2 | 0.06 -2.15 0.71 | -0.07 0.05 0.04 | 0.05 0.00 | 1.14 1.09", "Zn3 | -1.83 1.14 0.71 | 0.02 -0.09 0.04 | 0.07 0.00 | 1.15 1.09", "Zn4 | -0.10 -0.04 -2.28 | 0.09 0.04 0.08 | 0.06 0.00 | 1.16 1.10", "O1 | 1.59 0.93 -2.63 | 0.07 0.04 -0.08 | 0.06 0.00 | -1.29 -1.31", "O2 | 1.69 -2.94 0.01 | -0.04 0.01 0.03 | 0.00 0.00 | -1.30 -1.31", "O3 | -1.70 2.95 0.02 | -0.01 -0.04 0.03 | 0.00 0.00 | -1.30 -1.31"]}, "curves_in_HSE06": {"columns": "x | Q in u½Å | the cell's energy in eV above its own minimum, of P_O(0) | of P_O(-1). Brackets mark a point that the curve leaves out, as one charge's electrons are changing their state there or before it, and a dash one that wasn't obtained.", "points": ["-2.54 | -6.50 | 2.593 | (4.608)", "-1.85 | -4.75 | 1.397 | (3.248)", "-1.21 | -3.10 | 0.599 | 2.020", "-0.58 | -1.50 | 0.140 | 1.059", "0.00 | 0.00 | 0.000 | 0.429", "0.25 | 0.64 | 0.026 | 0.243", "0.50 | 1.28 | 0.102 | 0.108", "0.75 | 1.92 | 0.230 | 0.027", "1.00 | 2.56 | 0.409 | 0.000", "1.57 | 4.01 | (0.862) | 0.142", "2.17 | 5.55 | – | 0.602", "2.78 | 7.11 | – | 1.401", "3.42 | 8.75 | – | 2.598"]}, "host_crystal": {"primitive_cell_Å": ["3.2354 0.0000 0.0000", "-1.6177 2.8020 0.0000", "0.0000 0.0000 5.2115"], "supercell_matrix": [[2, 4, -1], [1, -3, -1], [-4, -3, -1]], "nearest_image_Å": 12.4, "means_over_directions_in_r²SCAN": {"optical_permittivity": 4.36, "static_permittivity": 9.08, "mean_longitudinal_optical_phonon_meV": 70}, "masses_of_one_band_and_valley_in_HSE06": {"electron": {"density_of_states": 0.25, "harmonic_mean": 0.25}, "hole": {"density_of_states": 1.7, "harmonic_mean": 0.7}}}, "notes_on_the_results": {"notes_with_values_in_HSE06_unless_they_name_another_method": ["In HISS the carrier changes its orbital on the defect between the minima. The curves keep to one orbital, so barriers beyond that change are less sure."]}, "run_times": ["HSE06 relaxation and search for lower electronic states in our DFT code, 3 runs (140 atoms): 21 to 30 s each on one H100.", "HSE06 in our DFT code: both charges' relaxations, the points of both curves, and the searches for lower electronic states (140 atoms): 180 s on one H100.", "HSE06 relaxation of the perfect supercell, and band edges in the primitive cell, in our DFT code (140 atoms): 13 s on one H200.", "HSE06 electron–phonon couplings with the band edges in our DFT code (140 atoms): 116 s on one H100.", "DD-r²SCAN in our DFT code: both charges' relaxations, the points of both curves, and the searches for lower electronic states (140 atoms): 256 s on one H100.", "DD-r²SCAN relaxation of the perfect supercell, and band edges in the primitive cell, in our DFT code (140 atoms): 17 s on one H200.", "HISS in our DFT code: both charges' relaxations, the points of both curves, and the searches for lower electronic states (140 atoms): 309 s on one H100.", "HISS relaxation of the perfect supercell, and band edges in the primitive cell, in our DFT code (140 atoms): 26 s on one H200.", "r²SCAN in our DFT code: both charges' relaxations, the points of both curves, and the searches for lower electronic states (140 atoms): 707 s on 32 vCPUs (Intel Xeon 6975P-C).", "r²SCAN relaxation of the perfect supercell, and band edges in the primitive cell, in our DFT code (140 atoms): 12 s on 32 vCPUs (AMD EPYC)."]}